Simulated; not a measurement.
{"formula": "Y4MgAg5", "space_group": "P4/mmm", "property": "electric field gradients and quadrupole couplings", "method": {"name": "r²SCAN", "program": "dft", "known_error": "In our tests on 74 crystals, 83 quadrupole couplings of various elements lay typically 10% from the measured ones, and within 25% four times in five, though small ones can be far off."}, "notes": ["The gradients are for atoms at rest. Vzz is the tensor's principal value of largest size. A coupling is the size of eQVzz/h, for the isotope's tabulated quadrupole moment Q (Stone, IAEA, INDC(NDS)-0833, 2021). A site's number counts its element's sites in the structure's order."], "caution": "Some of these results are doubtful; see the notes after them.", "structure": {"cell": {"a": 3.576, "c": 17.826}, "sites": [["Y", "2g", 0, 0, 0.1904], ["Y", "2g", 0, 0, 0.3967], ["Mg", "1a", 0, 0, 0], ["Ag", "1d", 0.5, 0.5, 0.5], ["Ag", "2h", 0.5, 0.5, 0.0866], ["Ag", "2h", 0.5, 0.5, 0.2935]], "relaxed_in": "r²SCAN", "starting_structure": "a calculated one from the Alexandria database"}, "values": {"sites": {"Y1": {"Vzz_1e21_V_per_m2": -1.49, "asymmetry": 0.0}, "Y2": {"Vzz_1e21_V_per_m2": -0.85, "asymmetry": 0.0}, "Mg": {"Vzz_1e21_V_per_m2": -0.23, "asymmetry": 0.0, "Vzz_axis": "along c", "isotope": "25Mg", "quadrupole_coupling_size_MHz": 1.1, "highest_NQR_line_MHz": 0.33}, "Ag1": {"Vzz_1e21_V_per_m2": -0.34, "asymmetry": 0.0}, "Ag2": {"Vzz_1e21_V_per_m2": -1.33, "asymmetry": 0.0}, "Ag3": {"Vzz_1e21_V_per_m2": 0.76, "asymmetry": 0.0}}}, "ground_state": {"method": "r²SCAN", "program": "dft", "energy_above_hull_meV_per_atom": 26, "magnetic_order": "none"}, "notes_on_the_results": {"notes": ["At Y1, Y2, Ag1, Ag2 and Ag3, a coarser mesh of k-points may change the gradient by up to a quarter, or by 0.04 × 10²¹ V/m² where it is small."]}, "run_times": {"this_property": ["r²SCAN single point with electric field gradients, 2 runs (10 atoms): 11 s (900 k-points) and 19 s (1,734 k-points) on 16 vCPUs (AMD EPYC)."]}}